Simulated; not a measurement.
{"title": "AsH₃(g) + CH₃* → AsH₂* + CH₄(g), at a surface In atom on InP(001)-2×4 with mixed dimers", "sort": "exchange with a surface group", "process": "epitaxy on InP from the vapour, or its doping, pretreatment or contamination", "equation": "AsH₃(g) + CH₃* → AsH₂* + CH₄(g)", "surface": "InP(001)-2×4 with mixed dimers: one In–P dimer on a whole layer of paired In atoms. It is clean but for the reacting site. The site is the two atoms of one dimer (In and P), of which the first bears CH₃ and the second H. The step takes place at the first of those two atoms. In the equation, * marks a group on the surface.", "molecules": ["arsine"], "series": [{"series": "exchange with a surface group, as the reaction changes (crystal: InP; face: (001)-2×4 with mixed dimers; cover of the other sites: none; other atom's group: H; at a surface In atom)", "what_changes": "the reaction", "here": "AsH₃(g) + CH₃* → AsH₂* + CH₄(g)"}, {"series": "exchange with a surface group, as the crystal changes (reaction: AsH₃(g) + CH₃* → AsH₂* + CH₄(g); face: (001)-2×4 with mixed dimers; cover of the other sites: none; other atom's group: H)", "what_changes": "the crystal", "here": "InP, at a surface In atom"}, {"series": "exchange with a surface group, as the face changes (reaction: AsH₃(g) + CH₃* → AsH₂* + CH₄(g); crystal: InP; cover of the other sites: none; other atom's group: H; at a surface In atom)", "what_changes": "the face", "here": "(001)-2×4 with mixed dimers"}], "method": {"slab": "The slab has 7 atomic layers, and was built at the bulk's r²SCAN+rVV10 lattice constants. Its lowest two layers are held, as is the underside's ending of H on three dangling bonds in four. The top's reconstruction and cover were chosen, and weren't tested against others. For this record DFT relaxed all but the 56 held atoms of the slab's 129 (In₅₀P₅₀CH₂₈), in a periodic cell of 16.65 by 16.65 Å at 90° (2.77 nm²) that is 30 Å high.", "dft": "Plane-wave PAW DFT in our DFT code, with a cutoff of 510 eV (around which the plane waves fade out), the single k-point (0.25, 0.25), Gaussian smearing of 0.02 eV and a dipole correction. Each gas is one molecule in a box, at the same cutoff. Structures were converged on r²SCAN+rVV10's own forces, to 0.03 eV/Å unless a doubt says otherwise, by our optimiser, in which a learned potential only chooses the next point. Each energy is then a single point with a search for lower electronic states, magnetic ones included. The values in HSE06-D3(BJ), rev-vdW-DF2 and RPBE are such single points on r²SCAN+rVV10's structures, and not those methods' own minima or saddles. RPBE has no dispersion term, so can put a state that dispersion binds, as it does a large adsorbed molecule, far too high.", "search": "Paths were searched with the potential PET-MAD (PET-MAD-S 1.6, learned from r²SCAN without spin), with D3(BJ) added. From 1 choice of reacting atoms it relaxed 112 poses with the bonds half made, tried to climb from 16 of them to saddles, and drove the bonds from 10 other starts, and found 14 paths, repeats included. 5 of the lowest paths were then tried in DFT. The record gives one that runs downhill from the gas if there is one, and otherwise the lowest, preferring those without side reactions. Each saddle has a negative curvature in DFT, and was followed down on both sides. A lower path, or another reaction altogether, may exist. Any barrier between the gas and the path's start wasn't searched for in DFT.", "zero_point_terms": "They are harmonic, from the vibrations of 13 atoms at and around the reacting bonds, with all the others held. Each is for r²SCAN+rVV10's own states, and needn't suit a method whose value is between others.", "warnings": "The optimiser's points go through the program's interface for dynamics, which can warn of a trajectory's energy whenever the search jumps to an unrelated structure. A real change of electronic state at a given structure shows against its single point, and is then listed as a doubt."}, "known_errors": ["This sort of step hasn't been checked against measurements. Where 17 of our saddles' energies from the gas were set against experiments, mostly for small molecules on silicon and metals, r²SCAN+rVV10 was off by 0.38 eV on average (70% of their mean size), and too low in 16. On the same structures the error was 0.30 eV (55%) in rev-vdW-DF2, 0.28 eV (51%) in RPBE.", "In 94 random steps of this kind, a second search with two to four times the tries found a path more than 0.1 eV lower, or one with no barrier, in 6, where barriers averaged 1.0 eV. Six slower ones hadn't ended, and neither search can find a mechanism that wasn't among its routes.", "On our structures, mostly of non-metals, VASP's single points repeated 133 of r²SCAN+rVV10's barriers to 0.008 eV on average (1% of their mean size), and 159 reaction energies to 0.012 eV (1%). A finer k-mesh moved such values by under 0.01 eV on average (under 1%), and by 0.17 eV at most.", "Energies are electronic ones, extrapolated to no smearing, with no zero-point, thermal or entropy terms and no spin–orbit coupling. They hold for this slab and coverage, and the slab's size wasn't varied for this case."], "reacting_bonds": {"site_and_mechanism": "the molecule's H atom bonds to the surface group's C atom, and the rest of the molecule stays on the surface", "bonds_to_form": ["H131–C126"], "bonds_to_break": ["As130–H131", "In2–C126"], "pairs_that_the_search_drew_together": ["As130–In2"]}, "outcome": "One saddle was found on the path.", "values": [{"quantity": "barrier", "definition": "The energy of the saddle less that of the path's start.", "eV": {"r²SCAN+rVV10": 1.23, "HSE06-D3(BJ)": 1.28, "rev-vdW-DF2": 1.26, "RPBE": 1.45}, "agreement": "The slab's 3 methods with dispersion span 0.05 eV, or 4% of r²SCAN+rVV10's value.", "zero_point_term_to_add_eV": {"r²SCAN+rVV10": -0.07}}, {"quantity": "saddle's energy from the gas", "definition": "The energy of the saddle less that of the reactants apart. It's negative where the saddle lies below the gas's level.", "eV": {"r²SCAN+rVV10": 0.95, "HSE06-D3(BJ)": 0.86, "rev-vdW-DF2": 1.03, "RPBE": 1.61}, "agreement": "The slab's 3 methods with dispersion agree on the sign, and span 0.17 eV, or 18% of r²SCAN+rVV10's value. RPBE, without dispersion, has the same sign as r²SCAN+rVV10.", "zero_point_term_to_add_eV": {"r²SCAN+rVV10": -0.03}}, {"quantity": "reverse barrier", "definition": "The energy of the saddle less that of the path's end.", "eV": {"r²SCAN+rVV10": 2.16, "HSE06-D3(BJ)": 2.26, "rev-vdW-DF2": 2.14, "RPBE": 2.25}, "agreement": "The slab's 3 methods with dispersion span 0.12 eV, or 6% of r²SCAN+rVV10's value.", "zero_point_term_to_add_eV": {"r²SCAN+rVV10": -0.14}}, {"quantity": "largest rise", "definition": "Each method's own largest rise from one state to a later one, between the reactants and the products, among the states that it calculated. In r²SCAN+rVV10 it's from the path's start to the saddle.", "eV": {"r²SCAN+rVV10": 1.23, "HSE06-D3(BJ)": 1.28, "rev-vdW-DF2": 1.26, "RPBE": 1.61}, "agreement": "The slab's 3 methods with dispersion span 0.05 eV, or 4% of r²SCAN+rVV10's value.", "zero_point_term_to_add_eV": {"r²SCAN+rVV10": -0.07}}, {"quantity": "adsorption energy", "definition": "The energy of the path's start less that of the reactants apart. It's negative where the gas binds, before it reacts. Only places near the reacting sites were searched.", "eV": {"r²SCAN+rVV10": -0.28, "HSE06-D3(BJ)": -0.42, "rev-vdW-DF2": -0.23, "RPBE": 0.16}, "agreement": "The slab's 3 methods with dispersion agree on the sign, and span 0.19 eV, or 68% of r²SCAN+rVV10's value. RPBE, without dispersion, has the opposite sign to r²SCAN+rVV10.", "zero_point_term_to_add_eV": {"r²SCAN+rVV10": 0.03}}, {"quantity": "reaction energy", "definition": "The energy of the products apart less that of the reactants apart. It's negative where the step releases energy. The surface after was relaxed from this path's end, and may not be in its lowest form.", "eV": {"r²SCAN+rVV10": -1.09, "HSE06-D3(BJ)": -1.26, "rev-vdW-DF2": -1.03, "RPBE": -0.7}, "agreement": "The slab's 3 methods with dispersion agree on the sign, and span 0.23 eV, or 21% of r²SCAN+rVV10's value. RPBE, without dispersion, has the same sign as r²SCAN+rVV10.", "zero_point_term_to_add_eV": {"r²SCAN+rVV10": 0.08}}, {"quantity": "reaction energy to the lowest product found", "definition": "The same equation's energy, to the lowest product of a separate search over sites and conformers, which a learned potential proposed and DFT relaxed. No path to that product was calculated. This case's series take this value. In it In2 is bonded to As130, P3, In11 and In10; As130 is bonded to H133, H132 and In2. It's the lower of the two in r²SCAN+rVV10, but in HSE06-D3(BJ) the product of the plain reaction energy lies lower.", "eV": {"r²SCAN+rVV10": -1.16, "HSE06-D3(BJ)": -1.23, "rev-vdW-DF2": -1.12, "RPBE": -1.1}, "agreement": "The slab's 3 methods with dispersion agree on the sign, and span 0.11 eV, or 9% of r²SCAN+rVV10's value. RPBE, without dispersion, has the same sign as r²SCAN+rVV10."}, {"quantity": "reaction energy before anything leaves", "definition": "The energy of the path's end less that of the reactants apart.", "eV": {"r²SCAN+rVV10": -1.21, "HSE06-D3(BJ)": -1.39, "rev-vdW-DF2": -1.11, "RPBE": -0.64}, "agreement": "The slab's 3 methods with dispersion agree on the sign, and span 0.28 eV, or 23% of r²SCAN+rVV10's value. RPBE, without dispersion, has the same sign as r²SCAN+rVV10.", "zero_point_term_to_add_eV": {"r²SCAN+rVV10": 0.11}}, {"quantity": "desorption energy of what leaves", "definition": "The energy of the products apart less that of the path's end. It includes the surface's relaxation afterwards, and no barrier to it was searched for.", "eV": {"r²SCAN+rVV10": 0.12, "HSE06-D3(BJ)": 0.13, "rev-vdW-DF2": 0.08, "RPBE": -0.06}, "agreement": "The slab's 3 methods with dispersion agree on the sign, and span 0.05 eV, or 42% of r²SCAN+rVV10's value. RPBE, without dispersion, has the opposite sign to r²SCAN+rVV10.", "zero_point_term_to_add_eV": {"r²SCAN+rVV10": -0.02}}], "rate_constants": {"about": "log₁₀ of rates in s⁻¹ over one saddle at one site, by harmonic transition-state theory. Each takes its method's energies, and r²SCAN+rVV10's quantum vibrations of the atoms that the zero-point terms cover, with those under 50 cm⁻¹ raised to that. The spread is that of the methods with dispersion. It isn't the whole error, since tunnelling, other paths, anharmonic motion and the other atoms' entropy are left out. None is given where a barrier is too low for the theory, or from a molecule that the method binds by under 3kT. They haven't been checked against measurements, and aren't rates of growth or etching.", "tables": [{"of": "From the gas over the saddle. It's for a free site and an ideal gas at 1 Torr, and holds while adsorbed molecules mostly desorb again. None is given where they would mostly fill the site.", "rates": [{"celsius": 400, "log10_per_second": {"r²SCAN+rVV10": -5.4, "HSE06-D3(BJ)": -4.8, "rev-vdW-DF2": -6.0, "RPBE": -10.4}, "spread_in_decades": 1.2}, {"celsius": 550, "log10_per_second": {"r²SCAN+rVV10": -4.1, "HSE06-D3(BJ)": -3.5, "rev-vdW-DF2": -4.6, "RPBE": -8.1}, "spread_in_decades": 1.1}, {"celsius": 700, "log10_per_second": {"r²SCAN+rVV10": -3.1, "HSE06-D3(BJ)": -2.6, "rev-vdW-DF2": -3.5, "RPBE": -6.5}, "spread_in_decades": 0.9}]}, {"of": "From the path's start over the saddle. The molecule can desorb instead, so this doesn't rank gases by how readily they react.", "rates": [{"celsius": 400, "log10_per_second": {"r²SCAN+rVV10": 2.5, "HSE06-D3(BJ)": 2.1, "rev-vdW-DF2": 2.3, "RPBE": null}, "spread_in_decades": 0.4}, {"celsius": 550, "log10_per_second": {"r²SCAN+rVV10": 4.1, "HSE06-D3(BJ)": 3.8, "rev-vdW-DF2": null, "RPBE": null}}, {"celsius": 700, "log10_per_second": {"r²SCAN+rVV10": null, "HSE06-D3(BJ)": 4.9, "rev-vdW-DF2": null, "RPBE": null}}]}]}, "states": {"about": "All of these are r²SCAN+rVV10's, unless a key names another method. An atom's number is its place in the cell, and a bonded neighbour is any atom within about 1.3 times the sum of the covalent radii, which at a saddle can be a mere contact. Energies count from the surface before the step, with any arriving gas far away. An imaginary wavenumber is from DFT's curvature along a direction that the optimiser's model gave, so its size is a lower limit. Stiff vibrations are the harmonic ones above 1300 cm⁻¹, of the atoms around the reacting bonds alone. A slab's gap and edges are those of the whole thin slab at its k-points, surface states and underside included, so they aren't the material's own. Those points omit Γ, so they can overstate even the slab's gap, and serve only to compare states. Where a molecule has no bound empty level, its LUMO is a state of its box. The dipole is the whole cell's, and is positive where its positive end is on top.", "in_order": [{"state": "the surface before the step", "is": "a minimum", "lengths_Å": {"In2–C126": 2.17}, "stiff_vibrations_per_cm": [1451, 1453, 2389, 3037, 3131, 3132], "bonded_neighbours_Å": {"In2": "C126 2.17, P3 2.73, In11 2.84, In10 2.84", "C126": "H129 1.09, H128 1.09, H127 1.09, In2 2.17"}, "bader_charges_e": {"In2": 0.66, "C126": -0.35}, "gap_eV": {"r²SCAN+rVV10": 1.34, "HSE06-D3(BJ)": 1.67}, "band_edges_from_the_vacuum_eV": {"r²SCAN+rVV10": {"highest_filled": -4.63, "lowest_empty": -3.3}, "HSE06-D3(BJ)": {"highest_filled": -4.75, "lowest_empty": -3.08}}, "dipole_e_Å": 0.31}, {"state": "the arriving gas", "is": "a molecule of AsH₃", "lengths_Å": {"As130–H131": 1.52}, "stiff_vibrations_per_cm": [2189, 2204, 2204], "bonded_neighbours_Å": {"As130": "H133 1.52, H132 1.52, H131 1.52", "H131": "As130 1.52"}, "bader_charges_e": {"As130": 0.75, "H131": -0.25}, "homo_lumo_gap_eV": {"r²SCAN+rVV10": 6.79, "HSE06-D3(BJ)": 6.85}}, {"state": "the path's start", "is": "a minimum", "energy_eV": -0.28, "lengths_Å": {"H131–C126": 3.14, "As130–H131": 1.51, "In2–C126": 2.18, "As130–In2": 4.24}, "bonded_neighbours_Å": {"In2": "C126 2.18, P3 2.72, In11 2.84, In10 2.84", "C126": "H127 1.09, H129 1.09, H128 1.09, In2 2.18", "As130": "H131 1.51, H132 1.52, H133 1.52", "H131": "As130 1.51"}, "bader_charges_e": {"In2": 0.65, "C126": -0.35, "As130": 0.72, "H131": -0.23, "sum over the atoms from the gas": -0.03}, "gap_eV": {"r²SCAN+rVV10": 1.34, "HSE06-D3(BJ)": 1.69}, "dipole_e_Å": 0.36}, {"state": "the saddle", "is": "a saddle", "energy_eV": 0.95, "lengths_Å": {"H131–C126": 1.47, "As130–H131": 1.83, "In2–C126": 2.39, "As130–In2": 3.68}, "angles_deg": {"As130–H131–C126": 165, "In2–C126–H131": 71}, "imaginary_wavenumber_per_cm": 1207, "bonded_neighbours_Å": {"In2": "C126 2.39, P3 2.75, In10 2.78, In11 2.83", "C126": "H127 1.09, H129 1.09, H128 1.11, In2 2.39", "As130": "H132 1.51, H133 1.52, H131 1.83, In6 2.89", "H131": "As130 1.83"}, "bader_charges_e": {"In2": 0.59, "C126": -0.38, "As130": 0.27, "H131": 0.12}, "gap_eV": {"r²SCAN+rVV10": 1.22, "HSE06-D3(BJ)": 1.55}, "dipole_e_Å": 0.51, "other_bonds_since_the_reactants": "In6–As130 formed"}, {"state": "the path's end", "is": "a minimum", "energy_eV": -1.21, "lengths_Å": {"H131–C126": 1.09, "As130–H131": 6.19, "In2–C126": 3.32, "As130–In2": 6.53}, "bonded_neighbours_Å": {"In2": "P3 2.68, In10 2.81, In11 2.81", "C126": "H127 1.09, H129 1.09, H131 1.09, H128 1.09", "As130": "H133 1.51, H132 1.51, In6 2.68, In5 2.92", "H131": "C126 1.09"}, "bader_charges_e": {"In2": 0.43, "C126": 0.0, "As130": 0.16, "H131": -0.01}, "gap_eV": {"r²SCAN+rVV10": 1.13, "HSE06-D3(BJ)": 1.45}, "dipole_e_Å": 0.59, "other_bonds_since_the_reactants": "In5–As130 and In6–As130 formed, and In5–In6 parted"}, {"state": "the surface after the step", "is": "a minimum", "lengths_Å": {"As130–In2": 6.53}, "stiff_vibrations_per_cm": [2173, 2185, 2393], "bonded_neighbours_Å": {"In2": "P3 2.67, In10 2.81, In11 2.82", "As130": "H133 1.52, H132 1.52, In6 2.68, In5 2.93"}, "bader_charges_e": {"In2": 0.4, "As130": 0.16}, "gap_eV": {"r²SCAN+rVV10": 1.12, "HSE06-D3(BJ)": 1.44}, "band_edges_from_the_vacuum_eV": {"r²SCAN+rVV10": {"highest_filled": -4.43, "lowest_empty": -3.31}, "HSE06-D3(BJ)": {"highest_filled": -4.52, "lowest_empty": -3.08}}, "dipole_e_Å": 0.46, "other_bonds_since_the_reactants": "In5–As130 and In6–As130 formed, and In5–In6 parted"}, {"state": "the leaving gas", "is": "a molecule of CH₄", "lengths_Å": {"H131–C126": 1.09}, "bonded_neighbours_Å": {"C126": "H128 1.09, H129 1.09, H127 1.09, H131 1.09", "H131": "C126 1.09"}, "bader_charges_e": {"C126": 0.02, "H131": -0.01}, "homo_lumo_gap_eV": {"r²SCAN+rVV10": 9.73, "HSE06-D3(BJ)": 10.18}}]}, "structures": {"about": "Positions in Å of the reacting groups and the atoms that hold them, with the vacuum along +z. The slab is periodic in its plane, so two bonded atoms may be printed a cell apart. The minima and saddles are r²SCAN+rVV10's.", "the path's start": "In2 8.40 7.11 16.14; P3 8.39 9.75 15.52; In5 3.43 2.06 14.11; In6 6.46 2.05 14.18; In10 6.24 6.29 14.49; In11 10.56 6.32 14.47; C126 8.45 7.07 18.32; H127 8.71 6.07 18.66; H128 9.21 7.77 18.67; H129 7.48 7.35 18.72; As130 5.79 3.94 17.21; H131 7.00 4.29 18.05; H132 5.44 2.74 18.08; H133 4.88 4.87 18.00", "the saddle": "In2 8.27 6.96 15.82; P3 8.38 9.69 15.55; In5 3.42 2.04 14.23; In6 6.54 2.27 14.51; In10 6.05 6.33 14.27; In11 10.63 6.24 14.44; C126 8.03 6.45 18.13; H127 8.62 5.69 18.63; H128 8.64 7.37 18.19; H129 7.12 6.67 18.70; As130 6.29 4.03 16.79; H131 7.32 5.43 17.34; H132 6.36 3.11 17.99; H133 4.91 4.58 17.13", "the path's end": "In2 8.33 7.10 15.48; P3 8.38 9.77 15.47; In5 1.43 2.03 14.79; In6 6.58 2.05 14.32; In10 5.89 6.25 14.38; In11 10.78 6.26 14.39; C126 8.59 6.89 18.78; H127 9.51 6.39 19.09; H128 8.85 7.78 18.20; H129 8.03 7.20 19.66; As130 4.23 2.01 15.62; H131 7.98 6.20 18.20; H132 4.45 3.12 16.63; H133 4.48 0.91 16.63"}, "run_times": ["relaxations with the learned potential PET-MAD and D3(BJ) (129 atoms): 41 s on 8 vCPUs (Intel Xeon).", "search for the step's paths with the learned potential PET-MAD and D3(BJ) (133 atoms): 1,686 s on 16 vCPUs (AMD EPYC).", "r²SCAN+rVV10 relaxation in our DFT code, with the learned potential PET-MAD choosing the steps, 7 runs (128 to 133 atoms): 122 to 685 s each on 16 vCPUs (AMD EPYC, Intel Xeon).", "r²SCAN+rVV10 single point in our DFT code, with a search for lower electronic states, 7 runs (128 to 133 atoms): 190 to 613 s each on 16 vCPUs (AMD EPYC, Intel Xeon).", "r²SCAN+rVV10 relaxation of a molecule in our DFT code, with the learned potential PET-MAD choosing the steps, 2 runs (4 to 5 atoms): 14 to 53 s each on 8 vCPUs (AMD EPYC, Intel Xeon).", "r²SCAN+rVV10 single point of a molecule in our DFT code, with a search for lower electronic states, 2 runs (4 to 5 atoms): 15 to 51 s each on 8 vCPUs (AMD EPYC, Intel Xeon).", "r²SCAN+rVV10 search for saddles and their ends in our DFT code, with the learned potential PET-MAD choosing the steps (133 atoms): 5,202 s on 16 vCPUs (Intel Xeon).", "a run of our DFT code that needed more memory, 5 runs (128 to 133 atoms): 159 to 1,915 s each on 16 vCPUs (AMD EPYC, Intel Xeon).", "r²SCAN+rVV10 single point in our DFT code, with a search for lower electronic states, 3 runs (133 atoms): 170 to 320 s each on 32 vCPUs (AMD EPYC, AMD EPYC 9755, Intel Xeon).", "search for the lowest product with the learned potential PET-MAD and D3(BJ) (133 atoms): 400 s on 16 vCPUs (AMD EPYC).", "rev-vdW-DF2 single point in our DFT code, with a search for lower electronic states, 2 runs (128 to 129 atoms): 216 to 222 s each on 16 vCPUs (AMD EPYC, Intel Xeon).", "RPBE single point in our DFT code, with a search for lower electronic states, 2 runs (128 to 129 atoms): 118 to 159 s each on 16 vCPUs (AMD EPYC, Intel Xeon).", "HSE06-D3(BJ) single point in our DFT code, with a search for lower electronic states (128 atoms): 34 s on one H100.", "ωB97M-V single point in our DFT code, with a search for lower electronic states (128 atoms): 122 s on one H100.", "rev-vdW-DF2 single point of a molecule in our DFT code, with a search for lower electronic states, 2 runs (4 to 5 atoms): 11 to 37 s each on 8 vCPUs (AMD EPYC, Intel Xeon).", "RPBE single point of a molecule in our DFT code, with a search for lower electronic states, 2 runs (4 to 5 atoms): 7 to 23 s each on 8 vCPUs (AMD EPYC, Intel Xeon).", "HSE06-D3(BJ) single point of a molecule in our DFT code, with a search for lower electronic states, 2 runs (4 to 5 atoms): 12 to 39 s each on 8 vCPUs (AMD EPYC, Intel Xeon).", "HSE06-D3(BJ) single point in our DFT code, with a search for lower electronic states (129 atoms): 1,247 s on 32 vCPUs (Intel Xeon).", "rev-vdW-DF2 single points on 4 structures in our DFT code, with a search for lower electronic states (133 atoms): 626 s on 16 vCPUs (AMD EPYC).", "RPBE single points on 4 structures in our DFT code, with a search for lower electronic states (133 atoms): 1,831 s on 16 vCPUs (Intel Xeon).", "HSE06-D3(BJ) single points on 4 structures in our DFT code, with a search for lower electronic states (133 atoms): 5,327 s on 32 vCPUs (AMD EPYC 9755).", "r²SCAN+rVV10 force constants by finite differences in our DFT code, 5 runs (128 to 133 atoms): 1,665 to 3,160 s each on 16 vCPUs (AMD EPYC, Intel Xeon).", "r²SCAN+rVV10 force constants by finite differences in our DFT code, 2 runs (4 to 5 atoms): 38 to 185 s each on 8 vCPUs (AMD EPYC, Intel Xeon)."]}